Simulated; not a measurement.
{"formula": "FeSb2S4", "space_group": "Pnma", "property": "electronic permittivity and Born charges", "method": {"name": "HSE06 perturbation theory, with the ions held, on the structure from r²SCAN, in its magnetic order and averaged over that order's domains", "program": "dft", "known_error": "In our tests of HSE06 on 15 magnetic insulators, beside four in which it gave no value or didn't finish, the electronic permittivity was typically 6% from the measured one, and no crystal's mean error was much over 10%, except in two compounds of Eu, whose values were 20 and 51% too high."}, "notes": ["The indices and the reflectance, at normal incidence, hold well below the gap and above the vibrations, and the polarisability is by Clausius and Mossotti's relation. A single permittivity is a mean over directions, and the single index and the reflectance follow from the mean electronic permittivity. The principal indices are listed lowest first, and the birefringence is their spread.", "Tensors have x along a and y in the plane of a and b, and a Born tensor is that of the atom at its site's listed position, with a row for each direction of the field. An element's sites are numbered in the structure's order.", "The structure's stability wasn't tested in HSE06.", "The values leave out spin–orbit coupling.", "The remaining notes are on the crystal's structure and ground state.", "r²SCAN can choose the wrong magnetic order, or give one to a crystal that really has none."], "caution": "Some of these results are doubtful; see the notes after them.", "structure": {"cell": {"a": 11.589, "b": 3.753, "c": 14.387}, "sites": [["Fe", "4c", 0.1818, 0.25, 0.1656], ["Sb", "4c", 0.0386, 0.25, 0.6183], ["Sb", "4c", 0.3576, 0.25, 0.4392], ["S", "4c", 0.0737, 0.25, 0.3077], ["S", "4c", 0.201, 0.25, 0.7257], ["S", "4c", 0.2711, 0.25, 0.0081], ["S", "4c", 0.4506, 0.25, 0.5951]], "relaxed_in": "r²SCAN", "starting_structure": "a measured one from the Crystallography Open Database"}, "values": {"electronic_permittivity": 9.58, "refractive_index": 3.09, "principal_refractive_indices": [2.774, 3.141, 3.343], "birefringence": 0.57, "reflectance_below_the_gap": 0.262, "electronic_polarisability_Å3_per_formula_unit": 27.7, "electronic_permittivity_tensor": [[9.86, 0, 0], [0, 11.2, 0], [0, 0, 7.69]], "born_charges_e": [{"site": "Fe", "mean": 2.31, "tensor": [[2.15, 0, 0.3], [0, 2.62, 0], [0.56, 0, 2.17]]}, {"site": "Sb1", "mean": 3.33, "tensor": [[4.01, 0, 0.3], [0, 3.9, 0], [-0.06, 0, 2.09]]}, {"site": "Sb2", "mean": 4.24, "tensor": [[4.02, 0, 0.4], [0, 6.18, 0], [-0.59, 0, 2.52]]}, {"site": "S1", "mean": -1.91, "tensor": [[-1.61, 0, 0.64], [0, -2.85, 0], [0.36, 0, -1.27]]}, {"site": "S2", "mean": -2.21, "tensor": [[-2.7, 0, -0.55], [0, -2.03, 0], [-0.15, 0, -1.9]]}, {"site": "S3", "mean": -3.07, "tensor": [[-3.1, 0, -0.67], [0, -4.29, 0], [-0.87, 0, -1.81]]}, {"site": "S4", "mean": -2.7, "tensor": [[-2.77, 0, -0.39], [0, -3.53, 0], [0.74, 0, -1.79]]}]}, "ground_state": {"method": "r²SCAN", "program": "dft", "energy_above_hull_meV_per_atom": 37, "magnetic_order": "antiferromagnetic"}, "notes_on_the_results": {"notes": ["Where the gap without exact exchange is narrow or closed, as it is here, HSE06's electronic permittivity can be far off.", "The remaining notes are on the crystal's structure and ground state.", "Without a U, the gap in r²SCAN of a compound with moments on an open d shell can be several times too narrow."]}, "run_times": {"this_property": ["HSE06 single point (56 atoms, 12 k-points, spin-polarised): 5.1 min on 16 vCPUs (AMD EPYC).", "HSE06 DFPT permittivity and Born charges with their ground state (56 atoms, 12 k-points, further k-points of its own for the field's response, spin-polarised): 68 min on 32 vCPUs (AMD EPYC).", "Together these used 38 vCPU-hours."]}}